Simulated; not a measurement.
{"material": "amorphous Al₇₆Y₁₄Hf₁₀ oxynitride with 44% N", "family": "amorphous high-κ oxides", "design": {"base": "Al", "second": "Hf", "second_percent": 10, "third": "Y", "third_percent": 14, "fourth": null, "fourth_percent": 0, "nitrogen": 44}, "nominal_atomic_percent": {"Al": 33.47, "Hf": 4.4, "N": 24.62, "O": 31.34, "Y": 6.17}, "method": "The learned potential PET-MAD-S 1.6 cooled 6 melts of about 101 atoms (starting temperature 3400 to 4100 K) at 74 to 90 K/ps, with its pressure corrected to DFT's, to 45% of their starting temperature, and then to 300 K in a few ps. r²SCAN+rVV10 then relaxed each glass's atoms and volume at 0 K. Springs kept the hot anions from pairing. So fast a quench leaves more disorder than a real glass has, and the composition may really crystallise or unmix. VASP then calculated the cells in r²SCAN+rVV10 at one k-point, without spin. A cell counts as relaxed if no force is over 0.15 eV/Å. A learned potential proposes how the ions follow a strain or a field, and directions in which it slides are pinned. That can leave one cell's modulus a fifth too high. The moduli are Voigt's averages, an upper bound. Neighbours are counted within 1.32 times the cation's usual distance to its three nearest anions, and their means are over the cations. The mean bond length averages each kind of bond's median. The formation energy is from the elements' crystals and molecules, whose runs had their own cutoff and k-meshes, with no correction. The electrons' responses are plain r²SCAN's. The spectrum is of independent electrons on a finer mesh, with the empty bands raised by HSE06's shift. Tauc's line is fitted where α is 30,000 to 200,000 per cm, and no gap is given where it ends well below the cells' lowest transitions. The index is at 633 nm, from ε∞ in a finite field, with that spectrum's dispersion.", "check_against_measurements": {"summary": "Against measurements on dense films and bulk glasses of oxides and oxynitrides, this method's mean error, and its root-mean-square error in a change, were: density 1% low and 5% (45 cases); Young's modulus 18% low and 21% (29 cases); index 1% high and 3% (34 cases); dielectric constant κ 3% low and 37% (76 cases); Tauc gap 13% low and 23% (31 cases, and 1 with no value). Over amorphous materials of all sorts, they were 1% high and 2% for 50 bond lengths, and 1% high and 13% for 53 coordination numbers. No formation energy or thermal conductivity was compared.", "properties": {"density": {"bar": "met", "least_change_taken_as_resolved": "12%"}, "Young's modulus": {"bar": "missed, with an error in a change of 21% (23% among films), against a bar of 11% and 64% for predicting no change", "least_change_taken_as_resolved": "26%"}, "refractive index": {"bar": "missed, with an error in a change of 4.1% among films, against a bar of 3.5% and 19% for predicting no change", "least_change_taken_as_resolved": "7%"}, "dielectric constant κ": {"bar": "missed, with an error in a change of 37% (45% among films), against a bar of 15% and 90% for predicting no change", "least_change_taken_as_resolved": "57%"}, "Tauc gap": {"bar": "missed, with an error in a change of 23%, against a bar of 9% and 39% for predicting no change", "least_change_taken_as_resolved": "26%"}, "mean bond length": {"bar": "missed, with an error in a change of 2.7% among films, against a bar of 2% and 22% for predicting no change", "least_change_taken_as_resolved": "4%"}, "mean coordination number": {"bar": "missed, with an error in a change of 13% (15% among films), against a bar of 10% and 69% for predicting no change", "least_change_taken_as_resolved": "17%"}}}, "density_g_per_cm3": {"mean": 4.303, "standard_error": 0.051, "cells": 6}, "youngs_modulus_gpa": {"mean": 165.134, "standard_error": 3.599, "cells": 6}, "refractive_index": {"mean": 1.998, "standard_error": 0.009, "cells": 4}, "static_dielectric_constant": {"mean": 14.145, "standard_error": 1.273, "cells": 4}, "tauc_gap_ev": {"mean": 4.262, "standard_error": 0.082, "cells": 4}, "mean_coordination": {"mean": 4.579, "standard_error": 0.035, "cells": 6}, "mean_bond_length_angstrom": {"mean": 1.972, "standard_error": 0.007, "cells": 6}, "formation_energy_ev_per_atom": {"mean": -2.468, "standard_error": 0.004, "cells": 6}, "reuss_lower_bound_on_youngs_modulus_gpa": 156.678, "neighbours": {"Al": {"N": {"number": 2.069, "median_distance_angstrom": 1.868}, "O": {"number": 2.04, "median_distance_angstrom": 1.799}}, "Hf": {"N": {"number": 3.222, "median_distance_angstrom": 2.161}, "O": {"number": 2.667, "median_distance_angstrom": 2.148}}, "N": {"Al": {"number": 2.805, "median_distance_angstrom": 1.868}, "Hf": {"number": 0.584, "median_distance_angstrom": 2.161}, "Y": {"number": 0.591, "median_distance_angstrom": 2.354}}, "O": {"Al": {"number": 2.18, "median_distance_angstrom": 1.799}, "Hf": {"number": 0.381, "median_distance_angstrom": 2.148}, "Y": {"number": 0.746, "median_distance_angstrom": 2.337}}, "Y": {"N": {"number": 2.378, "median_distance_angstrom": 2.354}, "O": {"number": 3.811, "median_distance_angstrom": 2.337}}}, "spectrum": {"note": "Near and below the gap it includes the defect states that so fast a quench leaves.", "photon_energy_ev": [3.3, 3.8, 4.3, 4.8, 5.3, 5.8, 6.3, 6.8, 7.3], "epsilon_2": [0.0, 0.002, 0.034, 0.255, 0.869, 1.547, 2.291, 2.908, 3.268]}, "notes_on_the_results": {"remarks": ["HSE06's highest filled and lowest empty levels at Γ, which may be a defect's, lie 4.03, 4.02, 3.98, 3.84 eV apart in the cells. It puts the six levels on each side of the gap 0.89 eV further apart, on average, than r²SCAN does.", "Tauc's line is fitted to the cells' mean r²SCAN spectrum of independent electrons, raised by that much, where α is 30,000 to 200,000 cm⁻¹. α first reaches 10,000 cm⁻¹ at 4.55 eV and 100,000 cm⁻¹ at 5.35 eV.", "The cells' own indices are 1.988, 1.993, 1.987, 2.026, and those cells' mean density is 4.327 g/cm³."]}, "run_times": ["melt and quench on the learned potential PET-MAD-S 1.6 (with VASP's single points, to correct its pressure), 6 runs (100 to 102 atoms): 5,158 to 8,869 s each on 4 vCPUs (AMD EPYC).", "r²SCAN+rVV10 relaxation in VASP, 6 runs (100 to 102 atoms): 303 to 722 s each on 16 vCPUs (AMD EPYC).", "r²SCAN response to a field in VASP, 4 runs (100 to 102 atoms): 1,136 to 1,434 s each on 16 vCPUs (AMD EPYC).", "r²SCAN+rVV10 force constants in VASP, 4 runs (100 to 102 atoms): 553 to 801 s each on 16 vCPUs (AMD EPYC).", "r²SCAN+rVV10 elastic constants in VASP, 6 runs (100 to 102 atoms): 709 to 1,452 s each on 16 vCPUs (AMD EPYC, Intel Xeon).", "HSE06 levels in VASP, 4 runs (100 to 102 atoms): 107 to 227 s each on 16 vCPUs (AMD EPYC, Intel Xeon).", "r²SCAN optical spectrum in VASP, 4 runs (100 to 102 atoms): 586 to 625 s each on 16 vCPUs (AMD EPYC)."]}